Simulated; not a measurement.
{"formula": "CdZn2Se3", "space_group": "Cc", "property": "surface energy and band edges", "of": {"face": "(0 1 0)", "termination": "CdZnSe, with Se at 0.12 Å beneath it as cut"}, "method": {"name": "r²SCAN+rVV10 on a slab, with HSE06 for the band edges that are marked so", "program": "dft", "known_error": "In our tests on ten faces, ionisation energies were on average 0.4 eV off in HSE06 and 0.8 in r²SCAN, and up to 1.1 and 1.7 too low (MgO), and seven faces' affinities 0.3 and 0.4 eV off on average, and up to 0.9 and 1.2; the surface energy is untested."}, "notes": ["The cut breaks 4.2 Cd–Se (2.63 Å) and 4.2 Zn–Se (2.45 Å) bonds per nm², for the two new faces together.", "The slab is bare and stoichiometric. A learned potential (PET-OMat) chose its cut and starting positions, from which r²SCAN+rVV10 relaxed it, with its middle held. A reconstruction may have been missed.", "The remaining notes are on the crystal's structure and ground state.", "The gap in r²SCAN+rVV10 is typically 20 to 30% too narrow, by our tests."], "structure": {"cell": {"a": 7.084, "b": 12.316, "c": 7.061, "beta": 109.12}, "sites": [["Cd", "4a", 0, 0.0866, 0], ["Zn", "4a", 0.0004, 0.4169, 0.0027], ["Zn", "4a", 0.0014, 0.2546, 0.5036], ["Se", "4a", 0.1069, 0.4185, 0.37], ["Se", "4a", 0.1348, 0.2615, 0.8719], ["Se", "4a", 0.1373, 0.0938, 0.3931]], "relaxed_in": "r²SCAN+rVV10", "starting_structure": "a calculated one from the Alexandria database", "slab": {"atoms": 36, "thickness_A": 18.5, "surface_cell": {"a": 7.06, "b": 7.08, "gamma": 109.1}}}, "values": {"surface_energy_J_per_m2": 0.52, "ionisation_energy_eV": 5.95, "electron_affinity_eV": 4.44, "ionisation_energy_hse06_eV": 6.27, "electron_affinity_hse06_eV": 4.2, "gap_at_face_eV": 1.51, "tensile_surface_stress_averaged_over_directions_N_per_m": 0.2, "outer_atoms_move_out_from_slab_middle_A": {"Cd": -0.47, "Zn": -0.53, "Se": 0.15}}, "ground_state": {"method": "r²SCAN+rVV10", "program": "dft", "energy_above_hull_meV_per_atom": 7, "magnetic_order": "none"}, "run_times": {"this_property": ["The learned potential PET-OMat, first guess at the structure, which DFT may not use (12 atoms): 7 s on 4 vCPUs (Intel Xeon).", "The learned potential PET-OMat, screening and relaxations of candidate slabs, 3 runs (at most 128 atoms): from 46 s (1 face) to 3.0 min (14 faces) on 16 vCPUs, summing to 5.3 min.", "r²SCAN+rVV10 relaxation in a fixed cell, 2 runs (cell with vacuum, 4 steps): 4 s (24 atoms, 9 k-points) and 5 s (60 atoms, 3 k-points) on one H100 GPU.", "r²SCAN+rVV10 relaxation in a fixed cell, 4 runs (cell with vacuum): from 40 s (36 atoms, 9 k-points, 5 steps) to 2.5 min (96 atoms, 4 k-points, 4 steps) on 16 vCPUs (AMD EPYC), summing to 6.1 min.", "r²SCAN+rVV10 single point, 5 runs: from 15 s (12 atoms, 36 k-points) to 44 s (24 atoms, 9 k-points, cell with vacuum) on 4 vCPUs, summing to 2.3 min.", "r²SCAN+rVV10 single point, 9 runs (cell with vacuum): from 20 s (36 atoms, 9 k-points) to 1.9 min (96 atoms, 4 k-points) on 16 vCPUs (AMD EPYC), summing to 8.1 min.", "r²SCAN+rVV10 single point with band energies, 3 runs (cell with vacuum): from 66 s (36 atoms, 9 k-points, bands at 20 k-points) to 4.9 min (96 atoms, 4 k-points, bands at 12 k-points) on 16 vCPUs (AMD EPYC), summing to 11 min.", "r²SCAN+rVV10 single point with band energies, 2 runs (12 atoms, bands at 1 k-point): 15 s (3×3×3 k-mesh) and 19 s (36 k-points) on 4 vCPUs (AMD EPYC).", "HSE06 single point with band energies (12 atoms, 36 k-points, bands at 1 k-point): 34 s on 16 vCPUs (AMD EPYC).", "HSE06 single point, 3 runs (cell with vacuum): from 5.6 min (24 atoms, 4 k-points) to 56 min (60 atoms, 2 k-points) on 16 vCPUs (AMD EPYC), summing to 1.9 h.", "Together these used 39 vCPU-hours and 9 s of an H100.", "These runs were for 3 cuts of its faces together."]}}